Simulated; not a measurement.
{"formula": "Zn2PuBr8", "space_group": "C2/m", "property": "relaxed structure and formation energy", "method": {"name": "r²SCAN+rVV10", "program": "dft", "known_error": "On compounds of Pa to Cm in our tests, with or without rVV10, it missed over 50 measured formation enthalpies by 0.07 to 0.08 eV per atom and 147 volumes by 2.2% on average."}, "notes": ["A learned potential took the relaxation's first steps, and DFT finished it. No distortion of lower symmetry was looked for, except any that an order of spins or orbitals brings, so the crystal may be unstable against one.", "The values with spin–orbit coupling rest on a further run, with no atom moved and the spins started along c. All the others leave it out. With Pa to Cm we haven't tested the coupling's effect on the formation energy against measurement, and it can differ much between functionals and between programs.", "The hull is built from a list of measured and predicted phases of these elements, in the same method. Most of those were relaxed by a learned potential and then loosely by DFT, which in a few left the potential's cell as it was.", "In our tests the cohesive energies of Th to Cm missed by up to 1 eV per atom.", "The density takes Pu's mass number as 244.", "A label such as Br1 counts that element's sites, in the structure's order.", "Our list of phases has no other structure of this formula, so none was compared.", "A partly filled 5f shell has several states in r²SCAN, and a calculation can end in one that is up to 0.1 eV per atom above the lowest, with another gap and another ranking of the magnetic orders.", "The moments on plutonium are the spins alone, without the orbital moment, which opposes the spin and is usually as large or larger. The real moments on plutonium, and their order, may be quite different, or they may vanish.", "Plutonium has no stable isotope, so this crystal is radioactive.", "Its gap is called direct or indirect in the zone of the magnetic cell, which is twice as large as the crystal's primitive cell and folds its bands. r²SCAN puts the filled 5f levels of plutonium too high and the empty ones too low, so the real gap may be much wider than r²SCAN's, as it was by 1.5 to 2 eV in our tests of three dioxides.", "Its two gaps alone don't show whether spin–orbit coupling has inverted the bands.", "r²SCAN+rVV10 can choose the wrong magnetic order, or give one to a crystal that really has none."], "caution": "Some of these results are doubtful; see the notes after them.", "structure": {"cell": {"a": 13.542, "b": 7.832, "c": 6.501, "beta": 92.99}, "sites": [["Zn", "4i", 0.1854, 0, 0.6253], ["Pu", "2a", 0, 0, 0], ["Br", "4i", 0.1739, 0, 0.2466], ["Br", "4i", 0.3487, 0, 0.7353], ["Br", "8j", 0.0828, 0.2377, 0.7427]], "relaxed_in": "r²SCAN+rVV10", "before_relaxation": {"source": "a calculated one from the Alexandria database", "space_group": "C2/m", "cell": {"a": 14.151, "b": 8.866, "c": 6.601, "beta": 91.56}, "sites": [["Zn", "4i", 0.1823, 0, 0.6255], ["Pu", "2a", 0, 0, 0], ["Br", "4i", 0.1637, 0, 0.2443], ["Br", "4i", 0.343, 0, 0.6938], ["Br", "8j", 0.0853, 0.214, 0.7545]]}}, "values": {"formation_energy_eV_per_atom": -1.194, "energy_above_hull_meV_per_atom": 77, "cohesive_energy_eV_per_atom": 2.91, "band_gap_eV": 0.25, "gap_is_direct": false, "least_direct_gap_eV": 0.26, "density_g_per_cm3": 4.89, "volume_Å3_per_atom": 31.3, "magnetic_order": "antiferromagnetic", "kind_of_order_is_decided_in_this_method": false, "net_moment_μB_per_formula_unit": 0.0, "formation_energy_with_spin_orbit_eV_per_atom": -1.203, "band_gap_with_spin_orbit_eV": 0.39, "dimensions_of_bonding": 1, "is_polar": false, "nearest_neighbours_Å": {"Zn–Br": 2.29, "Pu–Br": 2.78}, "neighbours": {"Zn": "4 Br (1 at 2.29, 1 at 2.46 and 2 at 2.47 Å) [ZnBr₄ tetrahedron, angles 98 to 117°]", "Pu": "6 Br at 2.78 Å [PuBr₆ octahedron, angles 84 to 96°]", "Br1": "1 Zn at 2.46 Å and 1 Pu at 2.78 Å", "Br2": "1 Zn at 2.29 Å", "Br3": "1 Zn at 2.47 Å and 1 Pu at 2.78 Å"}, "shortest_distances_of_other_pairs_Å": {"Zn–Pu": 3.59}, "lowest_mixture_of_other_formulas": [{"formula": "ZnBr2", "space_group": "I4_1/acd", "share_of_atoms": 0.545, "formation_energy_eV_per_atom": -1.011, "structure_is_from": "the Materials Project"}, {"formula": "PuBr4", "space_group": "C2/c", "share_of_atoms": 0.455, "formation_energy_eV_per_atom": -1.583, "structure_is_by_analogy": true}], "energy_above_that_mixture_meV_per_atom": 77}, "notes_on_the_results": {"notes": ["Through its 4 Br, Zn shares an edge with 1 Pu, and a corner with 1 Pu. Through its 6 Br, Pu shares edges with 2 Zn, and corners with 2 Zn.", "The strongest bonds, judged by their lengths, form chains, and the shortest contact between those is Br–Br at 3.78 Å.", "The formation energy is relative to hcp Zn, distorted δ-Pu (not its usual form, antiferromagnetic in r²SCAN+rVV10, unlike the real metal) and solid Br₂.", "The magnetic order is undecided, since the lowest states are too close to rank with confidence."]}, "run_times": {"relaxation_and_ground_state": ["The learned potential PET-OMat, first guess at the structure, which DFT may not use (11 atoms): 7 s on 4 vCPUs (Intel Xeon).", "r²SCAN+rVV10 single point, 2 runs (11 atoms, spin-polarised): 55 s (32 k-points, light settings) and 2.4 min (24 k-points) on 4 vCPUs (Intel Xeon).", "r²SCAN+rVV10 single point, 16 runs (spin-polarised): from 9 s (11 atoms, 48 k-points, light settings) to 82 s (22 atoms, 30 k-points, light settings) on 16 vCPUs, summing to 10 min.", "r²SCAN+rVV10 relaxation, 5 runs (spin-polarised): from 82 s (11 atoms, 50 k-points, 2 steps) to 5.7 min (11 atoms, 48 k-points, 13 steps) on 16 vCPUs (Intel Xeon), summing to 12 min.", "r²SCAN+rVV10 single point with band energies, 3 runs (22 atoms, spin-polarised): from 48 s (16 k-points, bands at 12 k-points) to 3.1 min (64 k-points, bands at 72 k-points) on 16 vCPUs (Intel Xeon), summing to 5.1 min.", "r²SCAN+rVV10+SOC single point with band energies, 2 runs (22 atoms, 16 k-points): 3.8 min (bands at 12 k-points) and 56 min (with a search for the band edges over many further k-points) on 16 vCPUs.", "Together these used 23 vCPU-hours."]}}